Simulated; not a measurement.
{"material": "amorphous SiO₂/largely crystalline HfO₂ with an oxide layer of 75% Lu and 25% Ba", "family": "dipole layers between amorphous silica and largely crystalline hafnia", "design": {"dopant": "Lu", "codopant": "Ba", "share": 25}, "added_cations_1e14_per_cm2": {"Ba": 1.81, "Lu": 5.44}, "method": "Learned potentials made this structure. NEP89 quenched the two films, and PET-MAD relaxed them, and then, with every mass set to 25 u, melted the middle of the stack at 5000 K, held it at 3200 K for 4.5 ps, cooled it to 1400 K in 9 ps and then to 100 K, and relaxed it. r²SCAN at 500 eV (PAW, Γ point, dipole correction) then relaxed it for up to 12 steps, towards 0.12 eV/Å. Atoms tagged 0 stayed where the potentials put them, and those tagged 2 moved as one body. The undoped stacks' and crystalline oxides' values were calculated beforehand in the DFT code, with the same PAW files. A threshold shift is the vacuum step of a blank, which is the same stack with a layer of HfO₂, less this stack's.", "check_against_measurements": "This method missed its check: for six elements, differences between mean shifts were 0.32 V off, where 0.25 was allowed and predicting no change gives 0.44. That supports a large change's direction, and not its size. The other quantities are unchecked. No measured shift was compared for Ba. No measured shift was compared for Lu.", "limits": "There is no silicon channel, gate metal or fixed charge, and the layer was put at the interface by hand. The potentials have no explicit long-range electrostatics. PET-MAD's energies favour large dipoles more than r²SCAN's do, so it probably exaggerates differences between layers. The slab's free faces can set its gap. The melt's height is fixed by an assumed volume for each oxide, which the added thickness mostly repeats.", "note": "This is one small glass. Its step scatters from glass to glass by 0.6 to 1.2 V, depending on the layer, so only the mean of many is a prediction. A state's shares are as the DFT code divides it among the atoms, and another division would give other shares.", "zero_of_the_shifts": "The blank only adds HfO₂ to HfO₂, which should shift nothing, yet its vacuum step lies 0.26 ± 0.05 V from that of the stack with no layer, for an unknown cause. So the zero of these shifts is unsure by about that much, and those from the blank were mostly more negative than the measured ones.", "threshold_shift_of_all_cells_V": {"mean": -0.548, "standard_error": 0.073, "cells": 128, "mean_from_the_stack_with_no_layer": -0.284}, "r2SCAN": {"vacuum_step_hafnia_less_silica_eV": -0.423, "slab_gap_eV": 3.886, "highest_filled_state_shares": {"O": 0.88, "Si": 0.03, "Hf": 0.0, "Lu": 0.09, "Ba": 0.0}, "lowest_empty_state_shares": {"O": 0.39, "Si": 0.0, "Hf": 0.61, "Lu": 0.0, "Ba": 0.0}, "threshold_shift_V": -0.995, "largest_force_left_eV_per_angstrom": 0.495, "dopants": {"Ba": {"effective_coordination_number": 5.61, "oxygen_bond_angstrom": 2.638, "share_of_its_oxygens_on_Si": 0.69, "share_of_its_oxygens_on_Hf": 0.46}, "Lu": {"effective_coordination_number": 5.43, "oxygen_bond_angstrom": 2.199, "share_of_its_oxygens_on_Si": 0.43, "share_of_its_oxygens_on_Hf": 0.52}}, "Si_O_Si_bridges": 42, "oxygens_on_one_Si": 12, "O_O_bonds": 0}, "structure_from_the_learned_potentials": {"cell_angstrom": [10.5, 10.5, 29.0], "elements": "O O O O O O Si O O O O O Si Si O O Si O O Si O O Si Si O O O Si O Si Si O O O O O Si O O O Si O O Si Si Si O Si Si Si Si Si O O Si Si O O O O O Si O O Si O O O O O O O Hf O Hf Hf O Hf Hf Hf O Hf O O O O O O O Hf Hf O Hf Hf O O O O Hf O O O Hf O O O O Hf O O O O O Hf O O O Hf Hf Hf O Hf O O O Hf Hf O O O O O O O O O O Hf Hf O O O Hf O O O O Lu Lu Ba Ba Lu Lu O O O Lu O O O O Lu O", "tags": "1101110100001111010000111111010101100110101000101111100111111001100000012111212122221221212121112122112121121112211121111222212211221222212111221111111111111111111", "positions_angstrom": [[6.478, 2.019, 11.65], [4.059, 3.253, 11.968], [5.738, 10.232, 6.155], [5.446, 4.157, 17.042], [6.177, 5.458, 11.674], [4.406, 1.095, 10.484], [6.43, 6.566, 7.384], [3.898, 5.345, 10.391], [1.25, 0.537, 7.269], [0.655, 1.933, 5.148], [3.642, 8.702, 6.594], [6.142, 5.999, 8.905], [6.388, 5.276, 13.323], [5.488, 5.165, 10.187], [10.067, 1.329, 8.916], [7.081, 10.023, 13.3], [0.728, 7.141, 7.785], [5.573, 3.564, 9.847], [9.621, 7.134, 5.238], [8.644, 1.46, 8.123], [10.139, 5.967, 7.542], [3.02, 0.403, 5.476], [4.539, 4.738, 15.754], [9.941, 1.375, 14.705], [9.115, 8.593, 12.254], [8.918, 2.976, 11.618], [1.098, 9.577, 12.178], [2.536, 7.079, 12.753], [0.461, 9.756, 5.043], [8.469, 10.076, 12.553], [0.999, 1.764, 8.305], [1.641, 4.133, 11.049], [2.16, 6.698, 7.132], [1.253, 7.418, 9.334], [8.406, 0.383, 11.131], [4.944, 6.432, 6.669], [1.363, 0.512, 5.652], [7.83, 2.257, 9.295], [5.203, 1.108, 16.341], [7.773, 0.113, 7.897], [5.082, 2.481, 10.984], [8.379, 9.39, 5.726], [6.89, 6.581, 14.074], [7.14, 9.61, 6.783], [4.124, 10.233, 6.533], [3.674, 7.267, 7.304], [3.173, 3.93, 15.747], [10.28, 2.947, 6.133], [2.761, 8.018, 9.874], [0.145, 8.433, 12.778], [3.066, 4.514, 11.568], [7.918, 1.901, 10.9], [7.36, 3.959, 13.515], [0.056, 8.493, 7.189], [9.87, 8.713, 5.736], [3.319, 0.564, 9.44], [9.582, 5.192, 12.904], [2.676, 9.623, 9.734], [9.484, 2.884, 14.289], [0.227, 8.571, 14.407], [5.199, 4.643, 14.286], [9.252, 5.818, 6.186], [8.962, 2.128, 6.671], [0.911, 7.025, 12.425], [8.92, 3.801, 13.063], [9.746, 4.379, 5.542], [3.961, 7.389, 8.9], [6.796, 8.162, 7.447], [7.65, 5.815, 6.591], [4.055, 0.388, 8.027], [0.745, 3.134, 7.448], [2.195, 1.744, 9.352], [5.183, 6.704, 22.427], [1.649, 9.536, 19.842], [1.666, 0.105, 18.062], [8.756, 5.74, 18.543], [5.182, 2.82, 23.9], [6.85, 8.252, 19.773], [3.432, 4.116, 23.53], [8.591, 10.28, 17.61], [1.683, 2.82, 23.902], [6.934, 9.367, 23.528], [10.433, 0.337, 22.142], [6.933, 2.866, 21.946], [1.708, 2.038, 20.31], [5.185, 8.072, 23.898], [5.182, 0.012, 23.952], [10.337, 7.025, 18.421], [3.431, 2.865, 21.945], [1.646, 5.936, 18.448], [3.433, 9.366, 23.528], [8.71, 1.796, 20.394], [6.93, 4.116, 23.53], [10.379, 2.711, 19.715], [3.193, 1.651, 18.099], [1.671, 6.969, 20.261], [3.433, 0.338, 22.138], [6.654, 9.361, 18.007], [8.681, 6.702, 22.428], [10.436, 8.116, 21.942], [5.237, 8.794, 15.644], [8.137, 3.88, 18.813], [10.433, 9.364, 23.529], [3.07, 4.524, 18.802], [3.434, 5.588, 22.141], [9.024, 1.018, 16.011], [5.13, 1.541, 20.089], [1.682, 6.702, 22.426], [10.495, 9.383, 17.793], [1.033, 1.414, 14.923], [7.126, 1.354, 18.265], [8.683, 8.071, 23.899], [8.682, 0.013, 23.957], [6.938, 2.654, 19.806], [5.379, 4.044, 19.783], [1.616, 6.692, 16.615], [10.434, 2.864, 21.948], [5.244, 0.307, 18.224], [10.388, 8.438, 19.832], [3.527, 2.837, 19.745], [0.075, 1.428, 18.257], [5.184, 1.453, 22.427], [3.434, 8.115, 21.943], [1.682, 5.262, 23.953], [5.182, 5.262, 23.955], [4.987, 5.593, 18.526], [1.683, 1.452, 22.43], [8.684, 2.821, 23.903], [8.619, 6.909, 20.293], [8.714, 5.986, 16.586], [8.679, 5.262, 23.956], [6.931, 5.588, 22.14], [3.48, 7.033, 18.393], [6.936, 8.116, 21.942], [1.682, 8.07, 23.897], [6.935, 0.34, 22.14], [1.684, 0.011, 23.955], [3.505, 8.401, 19.88], [10.432, 4.116, 23.532], [4.67, 6.279, 16.323], [5.155, 6.891, 20.291], [5.239, 9.448, 20.092], [8.685, 1.453, 22.431], [10.43, 5.588, 22.142], [8.395, 8.818, 16.285], [3.697, 0.773, 14.012], [2.919, 8.003, 14.026], [3.119, 1.866, 15.748], [10.194, 7.634, 16.195], [7.601, 3.221, 16.152], [10.166, 5.356, 10.588], [1.945, 10.107, 13.974], [6.795, 7.415, 15.978], [6.806, 6.643, 18.326], [3.05, 5.555, 12.852], [3.602, 9.55, 18.164], [5.521, 10.469, 14.539], [9.546, 0.414, 13.475], [2.195, 10.024, 16.22], [8.635, 9.425, 19.629], [0.154, 4.537, 18.913], [3.336, 8.048, 16.244], [3.161, 7.716, 11.382]]}, "structure_after_r2SCAN": {"cell_angstrom": [10.5, 10.5, 29.0], "elements": "O O O O O O Si O O O O O Si Si O O Si O O Si O O Si Si O O O Si O Si Si O O O O O Si O O O Si O O Si Si Si O Si Si Si Si Si O O Si Si O O O O O Si O O Si O O O O O O O Hf O Hf Hf O Hf Hf Hf O Hf O O O O O O O Hf Hf O Hf Hf O O O O Hf O O O Hf O O O O Hf O O O O O Hf O O O Hf Hf Hf O Hf O O O Hf Hf O O O O O O O O O O Hf Hf O O O Hf O O O O Lu Lu Ba Ba Lu Lu O O O Lu O O O O Lu O", "tags": "1101110100001111010000111111010101100110101000101111100111111001100000012111212122221221212121112122112121121112211121111222212211221222212111221111111111111111111", "positions_angstrom": [[6.356, 2.217, 11.575], [3.75, 3.136, 11.635], [5.738, 10.232, 6.155], [4.638, 3.513, 16.563], [6.021, 5.264, 11.487], [4.449, 0.954, 10.443], [6.43, 6.566, 7.384], [3.739, 5.27, 10.159], [1.25, 0.537, 7.269], [0.655, 1.933, 5.148], [3.642, 8.702, 6.594], [6.142, 5.999, 8.905], [6.094, 5.147, 13.142], [5.333, 5.071, 10.01], [10.065, 1.324, 8.913], [6.768, 10.043, 13.244], [0.728, 7.141, 7.785], [5.39, 3.477, 9.601], [9.621, 7.134, 5.238], [8.644, 1.46, 8.123], [10.139, 5.967, 7.542], [3.02, 0.403, 5.476], [3.983, 4.345, 15.259], [9.546, 1.049, 14.745], [8.689, 8.507, 11.951], [8.839, 2.956, 11.745], [0.724, 9.348, 11.941], [2.16, 6.883, 12.5], [0.461, 9.756, 5.043], [8.156, 9.984, 12.463], [0.999, 1.764, 8.305], [1.396, 4.101, 10.548], [2.16, 6.698, 7.132], [1.218, 7.4, 9.316], [8.158, 0.409, 11.113], [4.944, 6.432, 6.669], [1.363, 0.512, 5.652], [7.866, 2.336, 9.296], [4.754, 0.555, 15.93], [7.773, 0.113, 7.897], [4.949, 2.447, 10.812], [8.379, 9.39, 5.726], [6.363, 6.547, 13.818], [7.14, 9.61, 6.783], [4.124, 10.233, 6.533], [3.674, 7.267, 7.304], [2.612, 3.596, 14.971], [10.28, 2.947, 6.133], [2.707, 7.98, 9.837], [-0.268, 8.198, 12.412], [2.79, 4.401, 11.204], [7.817, 1.962, 10.909], [7.235, 4.029, 13.468], [0.056, 8.493, 7.189], [9.87, 8.713, 5.736], [3.298, 0.501, 9.424], [9.674, 5.0, 13.327], [2.64, 9.58, 9.711], [9.048, 2.564, 14.393], [-0.289, 8.066, 14.024], [4.904, 4.34, 13.922], [9.252, 5.818, 6.186], [8.962, 2.128, 6.671], [0.576, 6.838, 11.951], [8.792, 3.696, 13.256], [9.746, 4.379, 5.542], [3.961, 7.389, 8.9], [6.796, 8.162, 7.447], [7.65, 5.815, 6.591], [4.055, 0.388, 8.027], [0.745, 3.134, 7.448], [2.206, 1.702, 9.345], [4.611, 5.967, 22.062], [1.147, 8.82, 19.594], [1.125, -0.487, 17.852], [8.197, 4.994, 18.118], [4.61, 2.083, 23.536], [6.343, 7.498, 19.44], [2.86, 3.379, 23.166], [8.156, 9.549, 17.312], [1.111, 2.083, 23.538], [6.362, 8.63, 23.163], [9.861, -0.4, 21.777], [6.36, 2.129, 21.581], [1.146, 1.3, 19.919], [4.613, 7.335, 23.534], [4.61, -0.725, 23.588], [9.724, 6.341, 17.912], [2.858, 2.128, 21.581], [1.028, 5.265, 18.035], [2.86, 8.629, 23.163], [8.146, 1.067, 20.035], [6.358, 3.379, 23.166], [9.789, 2.045, 19.365], [2.666, 1.07, 17.697], [1.034, 6.222, 19.878], [2.86, -0.399, 21.774], [6.225, 8.574, 17.622], [8.108, 5.965, 22.064], [9.864, 7.379, 21.577], [4.638, 8.418, 15.621], [7.564, 3.129, 18.44], [9.861, 8.627, 23.165], [2.466, 3.855, 18.452], [2.862, 4.852, 21.776], [8.511, 0.466, 15.823], [4.552, 0.801, 19.698], [1.11, 5.965, 22.061], [9.986, 8.804, 17.71], [0.614, 1.114, 15.053], [6.573, 0.584, 17.921], [8.111, 7.334, 23.534], [8.11, -0.724, 23.593], [6.374, 1.889, 19.435], [4.818, 3.305, 19.317], [1.042, 6.001, 16.175], [9.861, 2.127, 21.584], [4.776, -0.494, 17.698], [9.859, 7.684, 19.456], [2.988, 2.142, 19.379], [-0.496, 0.812, 17.919], [4.612, 0.716, 22.063], [2.862, 7.378, 21.579], [1.11, 4.525, 23.589], [4.61, 4.525, 23.59], [4.356, 4.911, 18.17], [1.11, 0.715, 22.065], [8.112, 2.084, 23.538], [8.07, 6.122, 19.918], [8.001, 5.182, 16.166], [8.107, 4.525, 23.592], [6.359, 4.851, 21.776], [2.86, 6.385, 18.034], [6.364, 7.38, 21.578], [1.11, 7.333, 23.532], [6.363, -0.397, 21.775], [1.111, -0.726, 23.591], [2.964, 7.735, 19.545], [9.859, 3.379, 23.167], [4.16, 5.8, 15.978], [4.555, 6.139, 19.938], [4.748, 8.699, 19.678], [8.112, 0.716, 22.066], [9.858, 4.851, 21.778], [8.105, 8.063, 15.991], [3.096, 0.37, 13.816], [2.435, 7.721, 13.839], [2.746, 1.582, 15.537], [9.6, 6.542, 15.381], [6.734, 2.41, 15.74], [9.796, 5.116, 10.512], [1.294, 9.795, 13.908], [6.248, 6.985, 15.898], [6.226, 5.907, 17.996], [2.645, 5.347, 12.537], [3.027, 8.947, 17.879], [4.863, 9.828, 14.144], [9.368, 0.164, 13.381], [1.467, 9.348, 16.02], [8.065, 8.669, 19.348], [-0.431, 3.856, 18.511], [2.688, 7.524, 16.018], [3.039, 7.62, 11.342]]}, "run_times": ["melt and quench of 2 cells with the learned potential PET-MAD, 64 runs (163 atoms): 1,997 to 6,034 s each on 4 vCPUs (AMD EPYC, Intel Xeon).", "r²SCAN relaxation, 128 runs (163 atoms): 150 to 2,032 s each on 16 vCPUs (AMD EPYC, Intel Xeon).", "HSE06 single point, 4 runs (163 atoms): 460 to 1,134 s each on 16 vCPUs (AMD EPYC, Intel Xeon)."]}